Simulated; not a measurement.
{"formula": "ScHfAu4", "space_group": "P4/mmm", "property": "electric field gradients and quadrupole couplings", "method": {"name": "r²SCAN", "program": "dft", "known_error": "These runs use's own PAW data, which differ from the ground state's."}, "notes": ["The gradients are for atoms at rest. Vzz is the tensor's principal value of largest size. A coupling is the size of eQVzz/h, for the isotope's tabulated quadrupole moment Q (Stone, IAEA, INDC(NDS)-0833, 2021). A site's number counts its element's sites in the structure's order.", "Spin–orbit coupling is left out, which can move the gradients at and beside Hf and Au. In our tests it moved some heavy elements' by next to nothing, and Bi's in Bi₂Se₃ by over half."], "caution": "Some of these results are doubtful; see the notes after them.", "values": {"sites": {"Sc": {"Vzz_1e21_V_per_m2": -0.67, "asymmetry": 0.0, "isotope": "45Sc", "quadrupole_coupling_size_MHz": 3.58, "highest_NQR_line_MHz": 0.766}, "Hf": {"Vzz_1e21_V_per_m2": -8.42, "asymmetry": 0.0, "isotope": "177Hf", "quadrupole_coupling_size_MHz": 686, "highest_NQR_line_MHz": 147}, "Au1": {"Vzz_1e21_V_per_m2": -6.88, "asymmetry": 0.0, "Vzz_axis": "along c (along its bonds to Au and Sc)", "isotope": "197Au", "quadrupole_coupling_size_MHz": 91.0, "highest_NQR_line_MHz": 45.5}, "Au2": {"Vzz_1e21_V_per_m2": -18.0, "asymmetry": 0.0, "Vzz_axis": "along c (along its bonds to Au and Hf)", "isotope": "197Au", "quadrupole_coupling_size_MHz": 237, "highest_NQR_line_MHz": 119}}}, "structure": {"cell": {"a": 3.551, "c": 8.709}, "sites": [["Sc", "1a", 0, 0, 0], ["Hf", "1d", 0.5, 0.5, 0.5], ["Au", "2g", 0, 0, 0.3348], ["Au", "2h", 0.5, 0.5, 0.165]], "relaxed_in": "r²SCAN", "starting_structure": "a calculated one from the Open Quantum Materials Database"}, "ground_state": {"method": "r²SCAN", "program": "dft", "energy_above_hull_meV_per_atom": 8, "magnetic_order": "none"}, "notes_on_the_results": {"notes": ["By Löwdin's projections in the DFT code, Au1's d orbitals hold 9.56 electrons, and dxy + dx²−y² − (dxz + dyz)/2 − dz² is +0.01, with z along the axis of Vzz; Au2's d orbitals hold 9.62 electrons, and dxy + dx²−y² − (dxz + dyz)/2 − dz² is +0.05, with z along the axis of Vzz. These counts move charge from anions to cations, so they compare only between sites with like neighbours, and to about 0.03 electron. A positive imbalance makes Vzz more positive, but uneven p orbitals, which aren't counted, often outweigh it.", "The gradient at Au1 and Au2 is less sure than the known error says. Those of linear gold(I) were 11 to 38% too small, and those of square-planar gold(III) up to 1.9 mm/s off, most of all where the measured one is near zero.", "At Sc and Hf, a coarser mesh of k-points may change the gradient by up to a quarter, or by 0.04 × 10²¹ V/m² where it is small.", "The remaining notes are on the crystal's structure and ground state.", "The crystal lies 8 meV per atom above another structure of this formula, one built by analogy with a form of MgHfAu₄, in space group C2/m."]}, "run_times": {"this_property": ["r²SCAN single point with electric field gradients (6 atoms, 3,584 k-points): 90 s on 4 vCPUs (Intel Xeon).", "r²SCAN single point with electric field gradients on a coarser k-mesh as a check (6 atoms, 1,620 k-points): 50 s on 4 vCPUs (Intel Xeon).", "r²SCAN single point (6 atoms, 784 k-points): 19 s on 4 vCPUs (Intel Xeon).", "Together these used 11 vCPU-minutes."]}}